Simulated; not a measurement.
{"formula": "ZrVCo", "space_group": "Imma", "property": "plasma frequency and Fermi velocity", "method": {"name": "r²SCAN", "program": "The DFT code and BoltzTraP2 26.3.1", "known_error": "In our tests on 28 metals, its plasma frequencies missed the measured ones by 13% in the median and were mostly too high, most of all in the magnets Fe and FeSn, at 1.7 and 2.6 times the measured."}, "notes": ["BoltzTraP2 interpolated the bands from 642 irreducible k-points. The sums over the Fermi surface are at 300 K, without spin–orbit coupling. The plasma frequency is Drude's, unscreened. All electrons are taken to have one mean free path λ, which isn't calculated. Correlations that make electrons heavier are left out.", "These are the figures of the magnetic order that is given, and can change much with that order.", "The remaining notes are on the crystal's structure and ground state.", "r²SCAN puts the magnetic metals Cr, Fe and Co too low in energy beside many of their compounds, so one that has been made can seem unstable, most of all where that element is among its competing phases."], "caution": "The crystal's structure or ground state is in some doubt; see the notes after the results.", "values": {"plasma_frequency_eV": 3.54, "rms_fermi_velocity_1e5_m_per_s": 2.85, "resistivity_times_mean_free_path_1e-16_ohm_m2": 12.0, "lowest_plasma_frequency_eV": 3.45, "highest_plasma_frequency_eV": 3.63, "resistivity_times_mean_free_path_along_best_axis_1e-16_ohm_m2": 10.9, "resistivity_times_mean_free_path_along_worst_axis_1e-16_ohm_m2": 12.8}, "structure": {"cell": {"a": 4.893, "b": 5.199, "c": 7.044}, "sites": [["Zr", "4e", 0, 0.25, 0.6256], ["V", "4c", 0.25, 0.25, 0.25], ["Co", "4a", 0, 0, 0]], "relaxed_in": "r²SCAN", "starting_structure": "a calculated one from the Alexandria database"}, "ground_state": {"method": "r²SCAN", "program": "dft", "energy_above_hull_meV_per_atom": 53, "magnetic_order": "antiferromagnetic", "kind_of_order_is_decided_in_this_method": false}, "notes_on_the_results": {"notes": ["The plasma frequency is 3.63 eV along a, 3.53 along c and 3.45 along b, with a root mean square of 3.54. On their own k-mesh, these sums have 0.88 states per eV and atom at the Fermi level.", "The resistivity times λ is 10.9 × 10⁻¹⁶ Ω m² along a, 12.6 along b and 12.8 along c, with a harmonic mean of 12.0.", "The remaining notes are on the crystal's structure and ground state.", "The magnetic order is undecided, since the lowest states are too close to rank with confidence. DFT often gives a metal weak moments that the real one lacks, so this one's may not be real."]}, "run_times": {"this_property": ["r²SCAN single point with band energies, 3 runs (6 atoms, 10×10×10 k-mesh, spin-polarised): from 36 s (bands at 320 k-points) to 46 s (bands at 226 k-points) on 16 vCPUs (Intel Xeon), summing to 2.0 min.", "BoltzTraP2, band interpolation and Boltzmann transport, 2 runs (6 atoms): 6 s (12 bands, 226 irreducible k-points) and 7 s (14 bands, 642 irreducible k-points) on 4 vCPUs (AMD EPYC).", "Together these used 33 vCPU-minutes."]}}